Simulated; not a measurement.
{"what": "Modifying a surface, as before an etch: added F, on bare CoSi₂(111), ending in a Si–Co–Si trilayer", "coverage": "27 F atoms in the cell, which is 24.6 per nm², or 3 for each (1×1) cell of the unreconstructed face", "series": "The coverage changes, through 1, 4, 9, 14, 18 and 27 in the cell.", "method": "Plane-wave PAW DFT in our DFT code, with a smooth cutoff centred on 570 eV, a shifted 3×3 mesh, a dipole correction, and Gaussian smearing of 0.2 eV, extrapolated to zero. Slabs and gases were relaxed in r²SCAN+rVV10. RPBE and rev-vdW-DF2 are single points on the r²SCAN+rVV10 structures and lattice, and of those only rev-vdW-DF2 has dispersion. The cell keeps the untreated lattice, so a modified layer can be strained. Energies have no zero-point, thermal or spin–orbit terms, and none is a barrier. Each slab's energy had a search for lower electronic states, spin-polarised ones included. Each gas is the lowest of a few shapes, in each functional's own lowest spin, which needn't be the measured ground state.", "starting_surface": "Co₂₇Si₅₄, over 109.8 Å². The slab was cut from the bulk crystal, with 3 Si–Co–Si trilayers. The lowest is held at the bulk's places.", "search": "Basin hopping with short anneals, on the learned potentials PET-MAD-XS and PET-MAD-S (1.6), which have no spin, tried 15,777 structures, with the added atoms on the surface, in its bonds and beneath it. From the lowest, 400 more were tried on another learned potential. In at least one round the lowest there didn't count, as part of its layer had come off or stood too high. The lowest structures at a neighbouring coverage (after a further search) and with other added elements were also tried here, first on a learned potential. The surface's own atoms could move, but none was added or lost. A structure didn't count if a molecule had come off, if two like added atoms had bonded, if one lay among the held atoms, or if it stood over 6 Å above the starting top. DFT calculated 20 of them and relaxed 14, with PET-MAD-S choosing the optimiser's steps. DFT ranked them without spin, apart from the few that had a search for lower states, and then tried 19 of the others again with spin. The lowest in this cell needn't be the real surface's form, nor one that it can reach.", "known_errors": "This surface's values haven't been checked against measurements. On elemental metals, r²SCAN+rVV10 overbound 14 measured adatoms by a mean 12% of their bonds (0.41 eV), and RPBE erred by 5%. Against nine measured enthalpies of reactions among main-group gases, the bare electronic energies were off by a mean 2% (0.16 eV) in r²SCAN+rVV10, 8% in RPBE, 5% in rev-vdW-DF2 and 2% in HSE06. Against four of tungsten's fluorides, which also lack spin–orbit coupling, r²SCAN+rVV10 overbound by a mean 7% (0.9 eV). Removal energies haven't been checked against measurements, and aren't etch rates. They can jump by several eV between coverages, with how well the hole heals. Of about 1,600 whose remaining atoms another calculation also reached, a fifth were over 10% lower with the rest in its lowest known form. RPBE's removal energies can be far below the others'. In one test each on Si, TiN and HfO₂, relaxing the slabs in RPBE at its own volume raised them by 1, 5 and 19% (up to 0.65 eV), which closed under a fifth of that difference. A second search, twice as hard and from another seed, ended over 0.05 eV a cell above or below the first in 3 of 78 plain overlayers, and in 33 of 76 rebuilt layers. Those 33 differed by a median 3% of the mean reaction energy (0.04 eV), and four by over 10%. On the same structures and one k-point, VASP differed from our DFT code by a mean 0.7% in both 173 reaction energies (0.01 eV) and 100 removal energies (0.03 eV). Lower structures can still have been missed. A rebuilt layer's shift of levels depends on the structure that its search ended in, which all the methods share. In 76 such layers a second search moved it by a mean 22% (0.24 eV) in r²SCAN+rVV10, and by up to 2 eV, with a change of sign. It moved 78 plain overlayers' shifts by a mean 4%, and seven of those by 0.05 to 0.5 eV. ", "lowest_structure_in_r²SCAN+rVV10": "Back bonds broken in the cell: 33. Added atoms that lie beneath a neighbour: 3. Atoms other than H, N, O, S and halogens that lie over 1.2 Å from the starting places that they best match: 9 Co (up to 2.8 Å) and 9 Si (up to 2.9 Å; 6 lifted by over 1.5 Å, and at most 1.8). With so many moved, another matching of the atoms could give far fewer broken and new bonds. New bonds among the surface's own atoms: 30 Co–Si.", "reaction_energies_eV (negative is downhill)": [{"reaction": "1/2 F₂(g) → F(surface)", "mean_from_the_starting_surface": {"r²SCAN+rVV10": -4.08, "RPBE": -3.49, "rev-vdW-DF2": -3.83}, "methods_on_its_sign": "they agree", "mean_from_18_to_27_in_the_cell": {"r²SCAN+rVV10": -3.87, "RPBE": -3.21, "rev-vdW-DF2": -3.64}}, {"reaction": "F(g) → F(surface)", "mean_from_the_starting_surface": {"r²SCAN+rVV10": -4.95, "RPBE": -4.47, "rev-vdW-DF2": -5.01}, "methods_on_its_sign": "they agree"}, {"reaction": "HF(g) → F(surface) + 1/2 H₂(g)", "mean_from_the_starting_surface": {"r²SCAN+rVV10": -1.27, "RPBE": -0.79, "rev-vdW-DF2": -1.12}, "methods_on_its_sign": "they agree"}], "taking_off_an_atom": {"about": "The energy to take one atom of the surface into the gas, alone or with ligands from within 5 Å. PET-MAD-S ranked up to 12 unlike atoms that have enough within that reach, mostly with only their own and the nearest others, and DFT relaxed what the easiest of those left behind. That had no further search, so each value is an upper bound on its reaction's energy in this cell. A lone atom was taken from a modified site. Bonds and moves are net changes, since a like atom can drop into the hole. Only these products were tried.", "from_this_surface": [{"leaves_as": "CoF₃(g)", "its_unpaired_electrons_in_r²SCAN+rVV10": 4, "energy_eV": {"r²SCAN+rVV10": 7.82, "RPBE": 5.93, "rev-vdW-DF2": 7.89}, "methods_on_the_sign": "they agree", "bonds_cut": {"Si–F": 3, "Co–Si": 7}, "net_bonds_gained_by_the_rest": {"Si–Si": 2, "Co–Si": 1}, "its_ligands": "It had none of its 3 ligands, and took 3 from other atoms.", "atoms_tried": 6, "largest_move_of_the_rest_Å": 1.85}, {"leaves_as": "SiF₄(g)", "its_unpaired_electrons_in_r²SCAN+rVV10": 0, "energy_eV": {"r²SCAN+rVV10": 0.09, "RPBE": -2.02, "rev-vdW-DF2": -0.18}, "methods_on_the_sign": "they disagree", "bonds_cut": {"Si–F": 5, "Co–Si": 1}, "net_bonds_gained_by_the_rest": {"Si–F": 3}, "its_ligands": "It had 3 of its 4 ligands, but by the net change it left 2 of those behind, and took 3 from other atoms.", "atoms_tried": 11, "largest_move_of_the_rest_Å": 1.2, "doubts": ["Some of these results are doubtful; see the notes after them."], "notes_on_the_results": {"doubts": ["It's magnetic in r²SCAN+rVV10 (0.8 μB over all atoms) but hardly or not at all in RPBE, so that may be r²SCAN's known excess of magnetism."]}}], "from_the_starting_surface": [{"leaves_as": "Co(g)", "its_unpaired_electrons_in_r²SCAN+rVV10": 3, "energy_eV": {"r²SCAN+rVV10": 6.18, "RPBE": 5.77, "rev-vdW-DF2": 6.63}, "methods_on_the_sign": "they agree", "bonds_cut": {"Co–Si": 7}, "atoms_tried": 1, "largest_move_of_the_rest_Å": 0.15}]}, "the_modified_layer": {"about": "All in r²SCAN+rVV10, as means over each group. For the surface's own atoms, two numbers are the values before and after the modification. Bonds are judged by distance. A back bond joins two of the starting surface's atoms, other than H and terminal groups, and counts as broken once it's 25% longer or another atom has gone into it. ICOHP (more negative for a stronger covalent bond, and not a bond energy) and the bond order ICOBI come from our DFT code's own, still provisional projection, and compare only between bonds of the same elements. Bader's charges are left out where their basins are in doubt. Löwdin's depend on the projection, and show only trends.", "added_atoms": [{"atoms": "21 F, bonded to 1 Si", "height_over_those_Å": 0.71, "Bader_charge_e": -0.86, "Löwdin_charge_e": -0.45, "F–Si": {"length_Å": 1.588, "range_Å": [1.56, 1.65], "ICOHP_eV": -8.55, "ICOBI": 0.65}}, {"atoms": "3 F, bonded to 2 Si", "height_over_those_Å": -0.27, "Bader_charge_e": -0.92, "Löwdin_charge_e": -0.42, "F–Si": {"length_Å": 1.81, "range_Å": [1.79, 1.85], "ICOHP_eV": -5.12, "ICOBI": 0.38}}, {"atoms": "3 F, bonded to 1 Si, with at least one of those over 0.6 Å above it", "height_over_those_Å": -0.76, "Bader_charge_e": -0.89, "Löwdin_charge_e": -0.46, "F–Si": {"length_Å": 1.604, "ICOHP_eV": -8.17, "ICOBI": 0.59}}], "lowest_and_highest_added_atom_over_the_starting_top_Å": [-0.82, 3.07], "mean_distance_to_the_nearest_like_added_atom_Å": {"F": 2.46}, "the_surface's_atoms": [{"atoms": "3 Si, bonded to 1 F of the added atoms", "rise_Å": 0.41, "Bader_charge_e": [0.57, 1.23], "change_of_Löwdin_charge_e": 0.39, "back_bonds_an_atom": {"before": 4.0, "kept": 3.0, "broken": 1.0, "new": {"Co": 1.0}}, "kept_back_bonds": {"to": "Co", "length_Å": [2.302, 2.449], "ICOHP_eV": [-1.79, -1.91], "ICOBI": [0.277, 0.327]}}, {"atoms": "3 Si, bonded to 3 F of the added atoms", "rise_Å": 1.25, "Bader_charge_e": [0.41, 2.37], "change_of_Löwdin_charge_e": 1.39, "back_bonds_an_atom": {"before": 3.0, "kept": 0.3, "broken": 2.7, "new": {"Co": 0.7}}, "kept_back_bonds": {"to": "Co", "length_Å": [2.26, 2.156], "ICOHP_eV": [-2.44, -3.35], "ICOBI": [0.44, 0.549]}}, {"atoms": "6 lifted Si, bonded to 3 F of the added atoms", "rise_Å": 1.75, "Bader_charge_e": [0.41, 2.47], "change_of_Löwdin_charge_e": 1.48, "back_bonds_an_atom": {"before": 3.0, "kept": 0.8, "broken": 2.2, "new": {"Co": 0.2}}, "kept_back_bonds": {"to": "Co", "length_Å": [2.265, 2.23], "ICOHP_eV": [-2.43, -3.17], "ICOBI": [0.438, 0.535]}}], "broken_back_bonds_in_the_cell": 33}, "levels_eV": {"work_function_before_and_after": {"r²SCAN+rVV10": [5.33, 7.05], "RPBE": [5.05, 6.74], "rev-vdW-DF2": [5.3, 7.03]}, "its_change": {"r²SCAN+rVV10": 1.72, "RPBE": 1.69, "rev-vdW-DF2": 1.73}}, "other_structures": {"others_that_r²SCAN+rVV10_relaxed_to_within_0.01_to_0.2_eV_a_cell": 0}, "structure": {"about": "Relaxed in r²SCAN+rVV10, in Cartesian Å, and without its 36 deepest atoms.", "cell": [[11.259, 0.0, 0.0], [-5.629, 9.75, 0.0], [0.0, 0.0, 27.0]], "added": ["F -1.24 3.39 12.66", "F 0.92 7.05 12.60", "F 5.23 0.40 12.58", "F 6.61 3.82 12.53", "F 1.43 1.06 12.49", "F 1.43 3.66 12.46", "F 5.11 7.36 12.38", "F 7.66 6.17 12.30", "F 3.38 5.59 12.29", "F 2.20 9.32 12.28", "F 4.25 3.19 12.27", "F 10.33 0.33 12.23", "F -2.06 8.36 12.14", "F -1.03 5.88 11.68", "F 8.34 1.98 11.51", "F -4.75 8.98 10.89", "F 3.42 0.74 10.85", "F 3.13 7.50 10.82", "F 5.95 2.17 10.79", "F 8.59 4.28 10.78", "F 1.16 5.39 10.77", "F 2.78 3.50 10.30", "F -2.74 6.58 9.98", "F 8.76 0.01 9.95", "F 4.65 8.22 8.88", "F -1.04 5.10 8.84", "F 4.54 1.66 8.77"], "others": ["Si 5.51 3.59 11.41", "Si -1.15 9.43 11.40", "Si 0.37 0.68 11.39", "Si 4.40 6.38 11.38", "Si -1.64 2.86 11.24", "Si 0.16 6.80 11.23", "Si 1.30 3.55 10.90", "Si 7.49 5.69 10.83", "Si 2.02 8.95 10.78", "Co 5.59 5.29 9.88", "Co -0.06 2.27 9.83", "Co 0.15 8.49 9.81", "Si 5.92 0.77 8.63", "Si -1.80 8.37 8.61", "Si 5.96 7.28 8.61", "Si 1.11 0.78 8.60", "Si 9.39 1.89 8.58", "Si 3.78 5.08 8.57", "Si 6.63 3.89 8.55", "Si 0.21 4.13 8.40", "Si 1.22 7.21 8.40", "Co -3.76 8.69 7.57", "Co 7.46 2.14 7.54", "Co 1.89 5.38 7.45", "Co 5.61 5.45 7.28", "Co -0.04 2.18 7.26", "Co -0.03 8.68 7.25", "Si -3.70 6.49 6.57", "Si 1.94 3.21 6.55", "Si 1.92 9.73 6.55", "Si 3.74 0.05 6.48", "Si 5.59 9.72 6.47", "Si 3.77 6.55 6.45", "Si -1.89 3.31 6.44", "Si 5.59 3.22 6.39", "Si -0.05 6.47 6.39", "Co 1.88 7.56 5.92", "Co 1.87 1.07 5.91", "Co 9.35 1.10 5.91", "Co 7.50 4.32 5.90", "Co -1.91 7.60 5.90", "Co 3.73 4.35 5.89", "Co 5.68 7.60 5.88", "Co 0.04 4.33 5.88", "Co 5.67 1.07 5.85"]}, "run_times": ["r²SCAN+rVV10 relaxation of the starting surface in our DFT code, with other functionals' single points (81 atoms): 1,165 s on 16 vCPUs (AMD EPYC).", "r²SCAN+rVV10 relaxations of a gas in our DFT code, with other functionals' single points, 7 runs (1 to 5 atoms): 29 to 3,435 s each on 8 vCPUs (AMD EPYC, Intel Xeon).", "relaxations with the treatment undone, on the learned potential PET-MAD-S (1.6): 20 s on 32 vCPUs (Intel Xeon 6975P-C).", "r²SCAN+rVV10 relaxations of the surfaces that products leave behind, in our DFT code, with other functionals' single points, 2 runs (80 to 104 atoms): 651 to 3,516 s each on 32 vCPUs (AMD EPYC, Intel Xeon).", "basin hopping on the learned potentials PET-MAD-XS and PET-MAD-S (1.6), 3 runs (108 atoms): 3,003 to 4,499 s each on 16 vCPUs (AMD EPYC, Intel Xeon).", "random changes to structures, with no calculation, 2 runs: 6 to 10 s each on 4 vCPUs (AMD EPYC, Intel Xeon).", "relaxations with a learned potential, and not DFT, 3 runs (108 atoms): 2 to 45 s each on one shared H100.", "r²SCAN+rVV10 relaxations of a coverage's candidates in our DFT code, with other functionals' single points, 2 runs (108 atoms): 3,467 to 4,624 s each on 32 vCPUs (AMD EPYC, Intel Xeon)."]}